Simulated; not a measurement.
{"formula": "Ba2ScCl7", "space_group": "P2_1", "property": "band gap under pressure", "method": {"name": "r²SCAN+rVV10, from cells of slightly less and more volume with the shape and atoms relaxed, at 0 K", "program": "dft", "known_error": "In our tests of r²SCAN on nine mostly stiff crystals without moments, the gap's dE/d ln V was on average 1.0 eV from the measured one and its dE/dP 7 meV per GPa, though a soft crystal's error per GPa can be many times that."}, "notes": ["The remaining notes are on the crystal's structure and ground state.", "The gap of a halide in r²SCAN+rVV10 is typically 25 to 35% too narrow, by our tests."], "values": {"gap_slope_with_pressure_meV_per_GPa": null, "gap_slope_with_log_volume_eV": null, "least_direct_gap_slope_with_log_volume_eV": null, "hydrostatic_bulk_modulus_GPa": null}, "structure": {"cell": {"a": 6.849, "b": 13.428, "c": 12.022, "beta": 95.34}, "sites": [["Ba", "2a", 0.1986, 0, 0.2704], ["Ba", "2a", 0.2273, 0.7687, 0.885], ["Ba", "2a", 0.251, 0.4158, 0.3794], ["Ba", "2a", 0.2658, 0.1763, 0.7529], ["Sc", "2a", 0.2854, 0.7092, 0.458], ["Sc", "2a", 0.3113, 0.4745, 0.9522], ["Cl", "2a", 0.0096, 0.8308, 0.4131], ["Cl", "2a", 0.0229, 0.5771, 0.9779], ["Cl", "2a", 0.0393, 0.5862, 0.4984], ["Cl", "2a", 0.0689, 0.3368, 0.8973], ["Cl", "2a", 0.1241, 0.9661, 0.7685], ["Cl", "2a", 0.1325, 0.2184, 0.2725], ["Cl", "2a", 0.2533, 0.6484, 0.2607], ["Cl", "2a", 0.2923, 0.5404, 0.7586], ["Cl", "2a", 0.3684, 0.7774, 0.6421], ["Cl", "2a", 0.3811, 0.4037, 0.1377], ["Cl", "2a", 0.4258, 0.8623, 0.1084], ["Cl", "2a", 0.4452, 0.0822, 0.5173], ["Cl", "2a", 0.4625, 0.1172, 0.9978], ["Cl", "2a", 0.4861, 0.3386, 0.6079]], "relaxed_in": "r²SCAN+rVV10", "starting_structure": "a calculated one from the Materials Project"}, "ground_state": {"method": "r²SCAN+rVV10", "program": "dft", "energy_above_hull_meV_per_atom": 8, "band_gap_eV": 3.94, "magnetic_order": "none"}, "notes_on_the_results": {"notes": ["Under pressure the structure rearranges, with atoms moving by up to 0.13 Å, so the numbers that follow may be far off, and don't count as results. With 2% less and more volume (steps of 0.02 in ln V), and the shape and atoms relaxed, the pressure changes by +0.61 and −0.46 GPa, which is a bulk modulus of 26.8 GPa. Each 1% of volume changes a by 0.30%, b by 0.19% and c by 0.55%, and the angles too. The r²SCAN+rVV10 gap changes by −15 meV when squeezed and by +20 meV when stretched, so dE/d ln V is 0.88 eV and dE/dP is −32.9 meV per GPa. The gap stays direct, so the least direct gap has nearly the same slope."]}, "run_times": {"this_property": ["r²SCAN+rVV10 relaxation in a fixed cell, 9 runs (40 atoms, 45 k-points): from 60 s (5 steps) to 3.3 min (6 steps) on 16 vCPUs, summing to 19 min.", "r²SCAN+rVV10 single point with band energies, 3 runs (40 atoms, bands at 27 k-points): from 39 s (12 k-points) to 54 s (8 k-points) on 16 vCPUs (Intel Xeon), summing to 2.4 min.", "Together these used 5.6 vCPU-hours."]}}